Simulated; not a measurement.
{"formula": "GdI3·9H2O", "space_group": "Pmmn", "property": "magnetocrystalline anisotropy and orbital moments", "method": {"name": "r²SCAN with spin–orbit coupling, in the projected form, by second variation, and then self-consistently", "program": "dft", "known_error": "On insulators of Gd and Eu in our tests, the results that passed our checks missed the measured anisotropy by up to 0.4 meV for each such atom. r²SCAN has no unique form for spins that can tilt. On 60 random magnets with small cells, in the DFT code but with older PAW data and coarser k-meshes, the spin–orbit part in its multicollinear form, which we trust less, differed from the projected form's by a median of 21%, and had the other sign for 6."}, "notes": ["These values belong to the calculated collinear order, which may well not be the real one, and another order would have others.", "A half-filled f shell has next to no orbital moment, so its own anisotropy is small. In our tests on gadolinium and on compounds of it and of europium, the results that passed our checks missed the measured anisotropy by up to 0.4 meV for each such atom in insulators, in r²SCAN, and by up to 1.8 in metals, in PBEsol.", "The anisotropy is for 0 K, and includes the dipolar energy. We haven't tested the orbital moments against measurements.", "The remaining notes are on the crystal's structure and ground state.", "In a crystal of molecules, the gap in r²SCAN+rVV10 was typically 35 to 45% narrower than by G₀W₀ in our tests.", "With spin–orbit coupling a gap in r²SCAN+rVV10 is usually too narrow, so it needn't be nearer the real one than the gap without.", "r²SCAN+rVV10 can choose the wrong magnetic order, or give one to a crystal that really has none."], "caution": "Some of these results are doubtful; see the notes after them.", "values": {"anisotropy_constant_MJ_per_m3": 0.0031, "anisotropy_energy_meV_per_magnetic_atom": 0.0075, "easy_axis": "b", "hard_axis": "a", "direction_is_clear_of_the_known_error": false, "spin_magnetisation_T": 0.21, "orbital_moments_μB": {"spins along b": {"Gd": 0.013}, "spins along c": {"Gd": 0.013}}}, "structure": {"origin_choice": 2, "cell": {"a": 7.796, "b": 11.461, "c": 8.771}, "sites": [["Gd", "2a", 0.25, 0.25, 0.1578], ["O", "2a", 0.25, 0.25, 0.8784], ["O", "4e", 0.25, 0.063, 0.2907], ["O", "4f", 0.0431, 0.25, 0.3659], ["O", "8g", 0.0364, 0.1195, 0.0546], ["H", "4e", 0.25, 0.0532, 0.4013], ["H", "4e", 0.25, 0.1815, 0.8124], ["H", "4e", 0.25, 0.5157, 0.2498], ["H", "8g", 0.03, 0.6822, 0.6177], ["H", "8g", 0.0357, 0.6468, 0.0291], ["H", "8g", 0.0397, 0.5768, 0.8768], ["I", "2b", 0.25, 0.75, 0.2144], ["I", "4e", 0.25, 0.5107, 0.6704]], "relaxed_in": "r²SCAN+rVV10", "starting_structure": "a measured one from the Crystallography Open Database"}, "ground_state": {"method": "r²SCAN+rVV10", "program": "dft", "energy_above_hull_meV_per_atom": 0, "magnetic_order": "ferromagnetic", "kind_of_order_is_decided_in_this_method": false}, "notes_on_the_results": {"notes": ["Spin–orbit coupling is added to the collinear state by second variation, and then self-consistently. In r²SCAN the spin moments within atomic spheres are Gd 6.91 μB. Without spin–orbit coupling, and on a rough k-mesh, the gap is about 3.9 eV. With the coupling, the narrowest in the self-consistent runs is 3.48 eV.", "The easiest direction comes out as b. Spins along c cost 0.0075 meV per magnetic atom more, and along a, the hardest, 0.0578. The barrier between the first two is K = 0.0031 MJ/m³. K is less than semilocal functionals can miss by for half-filled f shells, so which direction is easier isn't settled.", "In meV per magnetic atom, the energy along c less that along b is made of +0.0012 from spin–orbit coupling in second variation, +0.0004 from making it self-consistent and +0.0060 from the dipolar fields between the atoms (without a sample's shape). Half the change in each element's spin–orbit energy is Gd +0.0008, O +0.0002, H +0.0000, I +0.0008. That splits what two elements cause together equally between them, and would add up to the first part if second order were exact. Here the shares add up to +0.0018, which is far from it, so they are at best a rough guide to which element causes the anisotropy.", "Orbital moments are means over a site's atoms, projected on orthogonalised (Löwdin) atomic orbitals, in second variation, and positive where parallel to the atom's spin.", "The anisotropy field 2|K|/M would be 0.0372 T and the hardness 0.30, but no field, magnetic hardness or energy product is given as a value, since K's sign isn't settled.", "The dipolar part is summed over the spin density of the run without spin–orbit coupling. It leaves out each atom's field on itself, taking an atom to be all the points that lie nearest to it. With touching spheres as the atoms, it would be +0.0059 meV per magnetic atom, in place of +0.0060.", "In its projected form, r²SCAN sees the spin density only along the direction that is being tested, so a tilt of the spins away from that direction has no exchange field.", "The finest k-mesh has 144 points, with a smearing of 0.05 eV. The directions are compared by their free energies at that smearing. The PAW data and the cutoff, of 594 eV, are the defaults of the DFT code.", "The remaining notes are on the crystal's structure and ground state.", "The magnetic order is undecided, since the lowest states are too close to rank with confidence. The spins lie 7.5 Å or more apart and hardly couple, so they would be paramagnetic at all but the lowest temperatures.", "The ground state's band edges weren't searched for again with spin–orbit coupling, so its gap with that may be too wide."]}, "run_times": {"this_property": ["r²SCAN single point (62 atoms, 18 k-points, spin-polarised): 30 s on 16 vCPUs (Intel Xeon).", "NumPy and SciPy, dipolar sum over the spin density: 59 s on 16 vCPUs (Intel Xeon).", "r²SCAN single point with force-theorem magnetic anisotropy, continued from the converged state, 2 runs (62 atoms, 18 k-points, spin-polarised): 74 s and 4.7 min (144-point k-mesh for the non-self-consistent bands) on 16 vCPUs (Intel Xeon).", "r²SCAN+SOC single point, 3 runs (62 atoms, 144 k-points, non-collinear): 12 to 16 min each on 16 vCPUs (Intel Xeon), summing to 43 min.", "Together these used 14 vCPU-hours."]}}